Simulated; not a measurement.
{"formula": "Cu2ZnSiS4", "space_group": "Pmn2_1", "property": "surface energy and band edges", "of": {"face": "(2 3 0)", "termination": "half a plane of Cu2ZnSiS4, with Cu2ZnSiS4 at 1.80 Å beneath it as cut"}, "method": {"name": "r²SCAN on a slab, with HSE06 for the band edges that are marked so", "program": "dft", "known_error": "In our tests on ten faces, ionisation energies were on average 0.4 eV off in HSE06 and 0.8 in r²SCAN, and up to 1.1 and 1.7 too low (MgO), and seven faces' affinities 0.3 and 0.4 eV off on average, and up to 0.9 and 1.2; the surface energy is untested."}, "notes": ["The band edges are the crystal's own, and leave out the face's states in the gap.", "The cut leaves half of one plane on each side, and a face that ends in a whole plane can have very different values.", "The slab is bare and stoichiometric. A learned potential (PET-OMat) chose its cut and starting positions, from which r²SCAN relaxed it, with its middle held. A reconstruction may have been missed.", "The remaining notes are on the crystal's structure and ground state.", "r²SCAN puts Cu's and Ag's filled d levels too high, so such a compound's gap is typically 0.6 to 1.1 eV too narrow, and can close."], "values": {"surface_energy_J_per_m2": 0.49, "ionisation_energy_eV": 5.17, "electron_affinity_eV": 3.38, "ionisation_energy_hse06_eV": 5.81, "electron_affinity_hse06_eV": 3.14, "gap_at_face_eV": 1.09, "filled_surface_states_above_valence_top_eV": 0.34, "empty_surface_states_below_conduction_bottom_eV": 0.36, "tensile_surface_stress_averaged_over_directions_N_per_m": -0.1, "outer_atoms_move_out_from_slab_middle_A": {"S": {"least": -0.02, "greatest": 0.21}, "Zn": -0.57, "Cu": -0.55, "Si": -0.74}}, "structure": {"cell": {"a": 7.311, "b": 6.411, "c": 6.116}, "sites": [["Cu", "4b", 0.248, 0.1718, 0], ["Zn", "2a", 0, 0.3482, 0.4907], ["Si", "2a", 0, 0.6703, 0.9897], ["S", "2a", 0, 0.3554, 0.8739], ["S", "2a", 0, 0.6803, 0.3405], ["S", "4b", 0.2371, 0.8341, 0.8712]], "relaxed_in": "r²SCAN", "starting_structure": "a measured one from the Crystallography Open Database", "slab": {"atoms": 144, "thickness_A": 16.6, "surface_cell": {"a": 6.12, "b": 25.41, "gamma": 90.0}}}, "ground_state": {"method": "r²SCAN", "program": "dft", "energy_above_hull_meV_per_atom": 0, "magnetic_order": "none"}, "notes_on_the_results": {"notes": ["The cut breaks 5.1 Cu–S (2.30 Å), 3.9 Zn–S (2.32 to 2.36 Å) and 1.3 Si–S (2.14 Å) bonds per nm², for the two new faces together."]}, "run_times": {"this_property": ["The learned potential PET-OMat, first guess at the structure, which DFT may not use (16 atoms): 8 s on 4 vCPUs (Intel Xeon).", "The learned potential PET-OMat, screening and relaxations of candidate slabs, 3 runs (at most 128 atoms): from 49 s (1 face) to 4.9 min (14 faces) on 16 vCPUs, summing to 7.4 min.", "r²SCAN relaxation in a fixed cell, 6 runs (cell with vacuum): from 46 s (32 atoms, 9 k-points, 4 steps) to 31 min (144 atoms, 3 k-points, 7 steps) on 16 vCPUs (AMD EPYC), summing to 45 min.", "r²SCAN single point, 6 runs: from 8 s (16 atoms, 48 k-points) to 47 s (48 atoms, 4 k-points, cell with vacuum) on 4 vCPUs (AMD EPYC), summing to 2.4 min.", "r²SCAN single point, 6 runs (cell with vacuum): from 28 s (48 atoms, 12 k-points) to 7.8 min (144 atoms, 4 k-points) on 16 vCPUs (AMD EPYC), summing to 14 min.", "r²SCAN single point with band energies, 3 runs (cell with vacuum): from 3.0 min (48 atoms, 12 k-points, bands at 16 k-points) to 38 min (144 atoms, 4 k-points, bands at 10 k-points) on 16 vCPUs, summing to 45 min.", "r²SCAN single point with band energies, 2 runs (16 atoms, 36 k-points, bands at 1 k-point): 19 to 20 s each on 4 vCPUs (Intel Xeon).", "HSE06 single point with band energies (16 atoms, 36 k-points, bands at 1 k-point): 68 s on 16 vCPUs (AMD EPYC).", "HSE06 single point, 2 runs (4 k-points, cell with vacuum): 2.1 min (32 atoms) and 18 min (48 atoms) on 16 vCPUs (AMD EPYC).", "HSE06 single point (96 atoms, 2 k-points, cell with vacuum): 43 min on 32 vCPUs (Intel Xeon).", "Together these used 58 vCPU-hours.", "These runs were for 3 cuts of its faces together."]}}